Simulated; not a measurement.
{"formula": "CsUSe2F", "space_group": "P2_1/m", "property": "magnetic ordering temperature, exchange couplings and magnons", "method": {"name": "r²SCAN+rVV10 fit to collinear orders' energies, with a classical Monte Carlo", "program": "The DFT code and UppASD 6.0.2", "known_error": "Our tests had too few crystals with such spins to give its error."}, "notes": ["These values belong to the calculated collinear order, which may well not be the real one, and another order would have others.", "The couplings are from the energies of collinear orders, with the relaxed crystal held. 15 runs were made, in cells of up to 20 atoms. The k-meshes have 30 to 60 points.", "The Curie–Weiss temperature is much rougher than an ordering temperature, and can have the wrong sign where couplings compete.", "With the same couplings, quantum spins S would have mean-field and Curie–Weiss temperatures (S + 1)/S times as large as these classical ones.", "The remaining notes are on the crystal's structure and ground state.", "A partly filled 5f shell has several states in r²SCAN, and a calculation can end in one that is up to 0.1 eV per atom above the lowest, with another gap and another ranking of the magnetic orders.", "The ground state's moments on uranium are the spins alone, without the orbital moments that spin–orbit coupling brings. The real moments on uranium, and their order, may be quite different, or they may vanish.", "r²SCAN puts the filled 5f levels of uranium too high and the empty ones too low, so the real gap may be much wider than r²SCAN's.", "With spin–orbit coupling a gap in r²SCAN+rVV10 is usually too narrow, so it needn't be nearer the real one than the gap without.", "r²SCAN+rVV10 can choose the wrong magnetic order, or give one to a crystal that really has none."], "caution": "Some of these results are doubtful; see the notes after them.", "values": {"neel_temperature_K": null}, "structure": {"cell": {"a": 8.067, "b": 4.273, "c": 9.586, "beta": 105.67}, "sites": [["Cs", "2e", 0.2034, 0.25, 0.3195], ["U", "2e", 0.3188, 0.25, 0.834], ["Se", "2e", 0.6758, 0.25, 0.3553], ["Se", "2e", 0.6851, 0.25, 0.9602], ["F", "2e", 0.0481, 0.25, 0.7754]], "relaxed_in": "r²SCAN+rVV10", "starting_structure": "a calculated one from the Alexandria database"}, "ground_state": {"method": "r²SCAN+rVV10", "program": "dft", "energy_above_hull_meV_per_atom": 0, "magnetic_order": "antiferromagnetic"}, "notes_on_the_results": {"notes": ["The fit is too poor for any of the figures below to be given as a value. Such a misfit comes from couplings of more than two spins, from orbitals that are filled differently in different orders, or from longer couplings than could be fitted.", "They are fitted to E = −Σ J e·e over pairs of unit vectors, so a positive J favours parallel spins. There are 6 couplings, out to 8.1 Å, which take in those of longer bonds. Of the couplings, 3 are too small to tell from none, and taken as none. The fit has no separate term for one bond within that reach, at 7.40 Å, so its coupling is either missing or taken in by others. The model lacks a coupling between spins two steps apart along a row of neighbours, at 8.5 Å, which no order in a merely doubled cell can show. The fit misses the energies by 4.3 meV per spin, where those energies span 16 meV per spin. The spins are U 2.0 μB, by the orders' net moments. Spin–orbit coupling is left out, and the functional describes the f moments of U badly, so what follows may be far from the truth.", "The chief couplings in meV, each with the first atom's number of such neighbours and how their spins lie: U–U +2.78 (2 at 7.07 Å, opposed), +2.78 (2 at 7.36 Å, opposed), +2.78 (2 at 8.01 Å, opposed).", "All of one atom's couplings add up to: U −16.7 meV. In such a sum each counts as positive where it favours this order. In the model, parallel spins lie 17 meV per spin below this order, with the structure held.", "Cooled in UppASD, the model ends in another collinear order, 17 meV per spin below this order. In that state the U–U pairs at 7.07 Å that are opposed in this order have a mean cosine of +1.00, and the U–U pairs at 8.01 Å that are opposed in this order have a mean cosine of +1.00.", "In a classical Monte Carlo (UppASD) the cooled state orders at 47 K, against 65 K in mean field. That state isn't the collinear order that was calculated. The Curie–Weiss temperature is +65 K for these classical spins."]}, "run_times": {"this_property": ["r²SCAN+rVV10 single point, 15 runs (spin-polarised): from 12 s to 86 s (both of those: 20 atoms, 30 k-points) on 16 vCPUs, summing to 7.4 min.", "UppASD, classical Heisenberg Monte Carlo temperature scan with the model's ground state (2 spins and 6 couplings per cell, supercells of some thousands of spins): 26 s on 16 vCPUs (AMD EPYC).", "Together these used 2.1 vCPU-hours."]}}